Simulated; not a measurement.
{"formula": "C8H7NO6", "space_group": "P2_1/m", "property": "orbital make-up of the electronic states", "method": {"name": "r²SCAN+rVV10, with Löwdin's projections of the states", "program": "our DFT code", "known_error": "In our tests on 61 crystals, our DFT code and VASP agreed within 0.05 eV on a centre and 1 point on a share nine times in ten, but another choice of orbitals often changes a share by 10 to 60% of itself, and typically moves a centre by 0.1 eV, or by 0.3 for an early metal's d and 0.7 for a metal's p."}, "notes": ["Our DFT code projects the states on free atoms' orbitals, made orthogonal by Löwdin's method, and our own script averages over energy, so counts and shares are approximate.", "A shell's centre is the mean energy of the middle 80% of its filled states, over all its element's atoms, and its marks are the means around their 10% and 90% points. Its count includes its share of the bonds, so a formally empty shell has one too.", "Energies are from the valence-band top, and states are counted down to −12 eV. A shell may have gaps between its marks, so its centre is a mean and needn't be a level. Weight in a distant band can pull a mark far out, and the centre too.", "The shares of the highest filled and the lowest empty state are means over any states that are degenerate with them. Those within 0.3 eV can differ, since a flatter band nearby can outweigh that state.", "The rest of the states lies in shells that aren't named, such as most elements' outer s, or in no orbital, as between the atoms.", "The remaining notes are on the crystal's structure and ground state.", "In a crystal of molecules, the gap in r²SCAN+rVV10 was typically 35 to 45% narrower than by G₀W₀ in our tests."], "caution": "Some of these results are doubtful; see the notes after them.", "values": {"filled_shells": {"C 2p": {"electrons_per_atom": 2.4, "centre_eV": -5.39, "lower_mark_eV": -10.1, "upper_mark_eV": -1.6}, "H 1s": {"electrons_per_atom": 0.6, "centre_eV": -6.67, "lower_mark_eV": -10.6, "upper_mark_eV": -3.4}, "O 2p": {"electrons_per_atom": 4.7, "centre_eV": -3.46, "lower_mark_eV": -7.9, "upper_mark_eV": -0.7}, "N 2p": {"electrons_per_atom": 3.3, "centre_eV": -6.35, "lower_mark_eV": -10.7, "upper_mark_eV": -2.3}}, "shares_within_0.3_eV_of_the_valence_band_top_percent": {"O 2p": 88, "C 2p": 6, "the rest": 6}, "shares_within_0.3_eV_of_the_conduction_band_bottom_percent": {"C 2p": 75, "N 2p": 11, "O 2p": 10, "the rest": 3}, "shares_of_the_highest_filled_state_percent": {"O 2p": 86, "C 2p": 7, "the rest": 6}, "shares_of_the_lowest_empty_state_percent": {"C 2p": 74, "N 2p": 21, "O 2p": 1, "the rest": 4}}, "structure": {"cell": {"a": 8.412, "b": 5.686, "c": 8.686, "beta": 101.04}, "sites": [["C", "2e", 0.0133, 0.25, 0.2296], ["C", "2e", 0.2417, 0.25, 0.8328], ["C", "2e", 0.4067, 0.25, 0.7939], ["C", "2e", 0.4288, 0.25, 0.6387], ["C", "2e", 0.5411, 0.25, 0.9134], ["C", "2e", 0.5846, 0.25, 0.6081], ["C", "2e", 0.7153, 0.25, 0.7321], ["C", "2e", 0.8646, 0.25, 0.3099], ["H", "2e", 0.0189, 0.25, 0.4994], ["H", "2e", 0.1307, 0.25, 0.0137], ["H", "2e", 0.3242, 0.25, 0.5435], ["H", "2e", 0.535, 0.25, 0.0362], ["H", "2e", 0.6067, 0.25, 0.4893], ["H", "2e", 0.7909, 0.25, 0.9712], ["H", "2e", 0.8402, 0.25, 0.7181], ["O", "2e", 0.1185, 0.25, 0.7312], ["O", "2e", 0.1478, 0.25, 0.3167], ["O", "2e", 0.2449, 0.25, 0.9836], ["O", "2e", 0.7253, 0.25, 0.2398], ["O", "2e", 0.9008, 0.25, 0.4643], ["O", "2e", 0.981, 0.25, 0.0805], ["N", "2e", 0.6897, 0.25, 0.8795]], "relaxed_in": "r²SCAN+rVV10", "starting_structure": "a measured one from the Crystallography Open Database"}, "ground_state": {"method": "r²SCAN+rVV10", "program": "our DFT code", "energy_above_hull_meV_per_atom": 172, "magnetic_order": "none"}, "notes_on_the_results": {"notes": ["What a shell has below the lowest energy that is counted, as in the 2s bands of N, O and F, is left out, so its count can be short. That limit may run through a band here, so the marks and centres of C 2p, H 1s and N 2p may depend on it.", "The remaining notes are on the crystal's structure and ground state.", "Its volume ends 7% smaller than in the measured structure from which it began. The calculation leaves out thermal and zero-point expansion."]}, "run_times": {"this_property": ["Our DFT code, r²SCAN+rVV10 single point with density of states (44 atoms, 45 k-points, 490-point k-mesh for the density of states): 59 s on 16 vCPUs (AMD EPYC)."]}}